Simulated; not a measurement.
{"formula": "LiWF5", "space_group": "C2/c", "property": "relaxed structure and formation energy", "method": {"name": "r²SCAN+U (U = 3 eV on W)", "program": "dft", "known_error": "On oxides and halides with a U in our tests, it missed measured formation enthalpies by 0.03 eV per atom and volumes by 1% on average. Its competing phases and elements may have used any of our builds. Put on one zero, their energies agreed within 0.13 meV per atom in nine of ten, but about one magnetic run in fifty ended in another state."}, "notes": ["The values with spin–orbit coupling rest on a further run, with no atom moved and the spins started along c. All the others leave it out.", "The hull is built from a list of measured and predicted phases of these elements, in the same method. Most of those were relaxed by a learned potential and then loosely by DFT, which in a few left the potential's cell as it was.", "The energies of the metals with a U, and of O₂, F₂ and Cl₂, each have a shift that is fitted to measured formation enthalpies.", "In our tests on fluorides of Cr and Co, the method favoured the metal's higher valence by about 0.2 eV per metal atom, which bears on the energy above the hull.", "A label such as F1 counts that element's sites, in the structure's order.", "The formation energy is relative to bcc Li, W's fitted energy and F₂'s fitted energy.", "Our list of phases has no other structure of this formula, so none was compared.", "The formation energy isn't corrected for spin–orbit coupling.", "The gap in r²SCAN+U may be too narrow, but a U on Mo or W can also open a gap in a crystal that is really a metal.", "The magnetic orders were compared without spin–orbit coupling, which is strong on W, and can change which is lowest.", "r²SCAN+U can choose the wrong magnetic order, or give one to a crystal that really has none."], "caution": "Some of these results are doubtful; see the notes after them.", "values": {"formation_energy_eV_per_atom": -2.848, "energy_above_hull_meV_per_atom": 11, "band_gap_eV": 2.7, "gap_is_direct": false, "least_direct_gap_eV": 2.74, "density_g_per_cm3": 4.83, "volume_Å3_per_atom": 14.03, "magnetic_order": "antiferromagnetic", "kind_of_order_is_decided_in_this_method": true, "net_moment_μB_per_formula_unit": 0.0, "band_gap_with_spin_orbit_eV": 2.59, "dimensions_of_bonding": 3, "is_polar": false, "nearest_neighbours_Å": {"Li–F": 1.85, "W–F": 1.94}, "neighbours": {"Li": "4 F (2 at 1.85 and 2 at 1.89 Å) [LiF₄, with angles of 99, 102, 106 and 140°]", "W": "6 F (4 at 1.94 and 2 at 2.06 Å) [WF₆ octahedron]", "F1": "2 W at 2.06 Å (146° apart)", "F2": "1 Li at 1.89 Å and 1 W at 1.94 Å", "F3": "1 Li at 1.85 Å and 1 W at 1.94 Å"}, "shortest_distances_of_other_pairs_Å": {"Li–W": 3.63, "W–W": 3.94}, "lowest_mixture_of_other_formulas": [{"formula": "LiWF6", "space_group": "P-1", "share_of_atoms": 0.762, "formation_energy_eV_per_atom": -2.921, "structure_is_from": "OQMD"}, {"formula": "Li2WF6", "space_group": "P4_2/mnm", "share_of_atoms": 0.214, "formation_energy_eV_per_atom": -2.96, "structure_is_by_analogy": true}, {"formula": "W", "share_of_atoms": 0.024}], "energy_above_that_mixture_meV_per_atom": 11}, "structure": {"cell": {"a": 8.384, "b": 6.814, "c": 7.876, "beta": 119.2}, "sites": [["Li", "4e", 0, 0.4469, 0.25], ["W", "4a", 0, 0, 0], ["F", "4e", 0, 0.912, 0.25], ["F", "8f", 0.0325, 0.2719, 0.4499], ["F", "8f", 0.2374, 0.4613, 0.8562]], "relaxed_in": "r²SCAN+U (U = 3 eV on W)", "before_relaxation": {"source": "a calculated one from the Alexandria database", "space_group": "C2/c", "cell": {"a": 8.426, "b": 7.549, "c": 8.055, "beta": 119.43}, "sites": [["Li", "4e", 0, 0.4128, 0.25], ["W", "4a", 0, 0, 0], ["F", "4e", 0, 0.9213, 0.25], ["F", "8f", 0.0208, 0.252, 0.4434], ["F", "8f", 0.2305, 0.479, 0.8565]]}}, "notes_on_the_results": {"notes": ["DFT reaches this structure both by itself and after a learned potential has taken the relaxation's first steps. No distortion of lower symmetry was looked for, except any that an order of spins or orbitals brings, so the crystal may be unstable against one.", "Through its 4 F, Li shares corners with 4 W. Through its 6 F, W shares corners with 4 Li and 2 W (W–F–W 146°).", "The lowest calculated mixture of competing phases rests on the fitted energy of W, with which that metal's compounds are usually off by 0.1 eV for each of its atoms, and seldom by over 0.3. Alloys and other metal-rich compounds of W are left out in r²SCAN+U, and one of them might lower the mixture.", "Occupations of the d shells' natural orbitals, out of 1 for each spin, with U = 3 eV on W: W, majority 0.98 × 2, 0.29, 0.23, 0.21 and minority 0.27, 0.23, 0.17, 0.13 × 2.", "The electrons with a U may settle in several states, and this is the lowest that a search found in this cell.", "The band gap is indirect, from the zone-boundary point k = (0.5, 0.5, −0.5) to the zone-boundary point k = (0.5, 0.5, 0). The least direct gap lies at a point near k = (0.32, 0.37, −0.55). Here k is in the reciprocal axes of the conventional cell."]}, "run_times": {"relaxation_and_ground_state": ["The learned potential PET-MAD, first guess at the structure, which DFT may not use (14 atoms): 13 s on 4 vCPUs (AMD EPYC).", "r²SCAN+U single point, 11 runs (14 atoms): from 8 s (60 k-points, light settings) to 27 s (60 k-points, spin-polarised, light settings) on 4 vCPUs (Intel Xeon), summing to 3.4 min.", "r²SCAN+U single point, 15 runs (spin-polarised): from 5 s (28 atoms, 30 k-points, light settings) to 28 s (14 atoms, 192 k-points) on 16 vCPUs (Intel Xeon), summing to 3.8 min.", "r²SCAN+U search for the lowest filling of the orbitals, 3 runs (14 atoms, spin-polarised, light settings): from 26 s (16 k-points) to 3.2 min (12 k-points) on 4 vCPUs (Intel Xeon), summing to 6.7 min.", "r²SCAN+U relaxation, 6 runs (spin-polarised): from 10 s (14 atoms, 32 k-points, 2 steps) to 51 s (14 atoms, 192 k-points, 8 steps) on 16 vCPUs (Intel Xeon), summing to 2.8 min.", "r²SCAN+U single point with band energies, 3 runs (14 atoms, spin-polarised): from 15 s (32 k-points, bands at 19 k-points) to 42 s (192 k-points, bands at 179 k-points) on 16 vCPUs (Intel Xeon), summing to 94 s.", "r²SCAN+U+SOC single point with band energies, 2 runs (14 atoms, 32 k-points): 15 s (bands at 19 k-points) and 28 s (with a search for the band edges over many further k-points) on 16 vCPUs (Intel Xeon).", "Together these used 3.0 vCPU-hours."]}}